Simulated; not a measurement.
{"formula": "SrMoO3", "space_group": "Ibam", "property": "band gap and magnetic moments under pressure", "method": {"name": "r²SCAN+U (U = 2.7 eV on Mo), from cells of slightly less and more volume with the shape and atoms relaxed, at 0 K", "program": "dft", "known_error": "In our tests of r²SCAN on nine mostly stiff crystals without moments, the gap's dE/d ln V was on average 1.0 eV from the measured one and its dE/dP 7 meV per GPa, though a soft crystal's error per GPa can be many times that, and those tests say nothing of a magnet's slopes."}, "notes": ["The remaining notes are on the crystal's structure and ground state.", "The gap in r²SCAN+U may be too narrow, but a U on Mo or W can also open a gap in a crystal that is really a metal.", "r²SCAN+U can choose the wrong magnetic order, or give one to a crystal that really has none.", "With a U, an order of the d orbitals can distort a crystal far more than it really does."], "caution": "Some of these results are doubtful; see the notes after them.", "values": {"gap_slope_with_pressure_meV_per_GPa": -8.4, "gap_slope_with_log_volume_eV": 1.47, "least_direct_gap_slope_with_log_volume_eV": 1.19, "log_moment_slope_with_log_volume": 0.45, "hydrostatic_bulk_modulus_GPa": 176}, "structure": {"cell": {"a": 5.675, "b": 5.718, "c": 7.932}, "sites": [["Sr", "4a", 0, 0, 0.25], ["Mo", "4d", 0.5, 0, 0], ["O", "4b", 0.5, 0, 0.25], ["O", "8j", 0.2133, 0.2048, 0]], "relaxed_in": "r²SCAN+U (U = 2.7 eV on Mo)", "starting_structure": "a calculated one from the Materials Project"}, "ground_state": {"method": "r²SCAN+U", "program": "dft", "energy_above_hull_meV_per_atom": 0, "band_gap_eV": 1.02, "magnetic_order": "antiferromagnetic"}, "notes_on_the_results": {"notes": ["With 2% less and more volume (steps of 0.02 in ln V), and the shape and atoms relaxed, in the same magnetic order, the pressure changes by +3.67 and −3.37 GPa, which is a bulk modulus of 176 GPa. Each 1% of volume changes a by 0.37%, b by 0.38% and c by 0.25%.", "The r²SCAN+U gap changes by −31 meV when squeezed and by +28 meV when stretched, so dE/d ln V is 1.47 eV and dE/dP is −8.4 meV per GPa.", "The least direct gap changes by −25 meV when squeezed and by +23 meV when stretched, so its dE/d ln V is 1.19 eV and its dE/dP is −6.8 meV per GPa.", "The integral of the spin density's size, which is 0.37 μB per atom, changes by −0.91% when squeezed and by +0.91% when stretched, so d ln m/d ln V is 0.45.", "Its elastic constants didn't settle whether the structure is mechanically stable, and these results are for it with its symmetry kept.", "The remaining notes are on the crystal's structure and ground state.", "The crystal's structure is within 0.1 Å of space group I4/mcm.", "The crystal's relaxation began in space group I4/mcm with 10 atoms in the primitive cell, and didn't keep that symmetry."]}, "run_times": {"this_property": ["r²SCAN+U relaxation in a fixed cell, 6 runs (20 atoms, 150 k-points, spin-polarised): from 17 s (1 step) to 32 s (4 steps) on 16 vCPUs (AMD EPYC), summing to 2.3 min.", "r²SCAN+U single point with band energies, 3 runs (20 atoms, 150 k-points, bands at 50 k-points, spin-polarised): 21 to 24 s each on 16 vCPUs (AMD EPYC), summing to 69 s.", "Together these used 56 vCPU-minutes."]}}